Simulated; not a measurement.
{"formula": "Na2MgSiO4", "space_group": "Pna2_1", "property": "band gap under pressure", "method": {"name": "r²SCAN, from cells of slightly less and more volume with the shape and atoms relaxed, at 0 K", "program": "dft", "known_error": "In our tests of r²SCAN on nine mostly stiff crystals without moments, the gap's dE/d ln V was on average 1.0 eV from the measured one and its dE/dP 7 meV per GPa, though a soft crystal's error per GPa can be many times that."}, "notes": ["The remaining notes are on the crystal's structure and ground state.", "The gap in r²SCAN is typically 20 to 30% too narrow, by our tests."], "values": {"gap_slope_with_pressure_meV_per_GPa": 77.8, "gap_slope_with_log_volume_eV": -5.92, "least_direct_gap_slope_with_log_volume_eV": -5.59, "hydrostatic_bulk_modulus_GPa": 76.1}, "structure": {"cell": {"a": 10.91, "b": 5.267, "c": 7.038}, "sites": [["Na", "4a", 0.0892, 0.237, 0], ["Na", "4a", 0.1572, 0.7088, 0.2461], ["Mg", "4a", 0.1577, 0.6979, 0.75], ["Si", "4a", 0.0939, 0.194, 0.498], ["O", "4a", 0.0526, 0.7473, 0.9696], ["O", "4a", 0.111, 0.8875, 0.5273], ["O", "4a", 0.1444, 0.338, 0.6884], ["O", "4a", 0.1707, 0.2778, 0.3074]], "relaxed_in": "r²SCAN", "starting_structure": "a measured one from the Crystallography Open Database"}, "ground_state": {"method": "r²SCAN", "program": "dft", "energy_above_hull_meV_per_atom": 0, "band_gap_eV": 4.58, "magnetic_order": "none"}, "notes_on_the_results": {"notes": ["With 2% less and more volume (steps of 0.02 in ln V), and the shape and atoms relaxed, the pressure changes by +1.57 and −1.48 GPa, which is a bulk modulus of 76.1 GPa. Each 1% of volume changes a by 0.47%, b by 0.48% and c by 0.05%.", "The r²SCAN gap changes by +119 meV when squeezed and by −117 meV when stretched, so dE/d ln V is −5.92 eV and dE/dP is 77.8 meV per GPa.", "The least direct gap changes by +112 meV when squeezed and by −112 meV when stretched, so its dE/d ln V is −5.59 eV and its dE/dP is 73.4 meV per GPa."]}, "run_times": {"this_property": ["r²SCAN relaxation in a fixed cell, 8 runs (32 atoms, 108 k-points): from 17 s (2 steps) to 81 s (4 steps) on 16 vCPUs, summing to 4.5 min.", "r²SCAN single point with band energies, 3 runs (32 atoms): from 18 s (36 k-points, bands at 29 k-points) to 27 s (36 k-points, bands at 28 k-points) on 16 vCPUs, summing to 71 s.", "Together these used 91 vCPU-minutes."]}}